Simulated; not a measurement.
{"formula": "OsBr5Cl", "space_group": "P-1", "property": "electric field gradients and quadrupole couplings", "method": {"name": "r²SCAN+rVV10", "program": "dft", "known_error": "These runs use the DFT code's usual PAW data, as the ground state did."}, "notes": ["The gradients are for atoms at rest. Vzz is the tensor's principal value of largest size. A coupling is the size of eQVzz/h, for the isotope's tabulated quadrupole moment Q (Stone, IAEA, INDC(NDS)-0833, 2021). A site's number counts its element's sites in the structure's order.", "Spin–orbit coupling is left out, which can move the gradients at and beside Os. In our tests it moved some heavy elements' by next to nothing, and Bi's in Bi₂Se₃ by over half.", "The gradients are those of the magnetic state, whose order, uneven filling of the orbitals or slight distortion can give a site a gradient or an asymmetry that the structure's symmetry forbids. Where it makes a site's atoms differ, the largest is given. An NQR line leaves out the hyperfine field of that order, which would split it.", "The gradient at Os depends on how its open d shell is filled, which spin–orbit coupling, left out here, can change. In our tests on four salts of Fe with nearly degenerate d orbitals, the splittings were mostly 1.6 to 3 times too large.", "The remaining notes are on the crystal's structure and ground state.", "The ground state's two gaps alone don't show whether spin–orbit coupling has inverted the bands.", "Without a U, the gap in r²SCAN+rVV10 of a compound with moments on an open d shell can be several times too narrow.", "The magnetic orders were compared without spin–orbit coupling, which is strong on Os, and can change which is lowest.", "r²SCAN+rVV10 can choose the wrong magnetic order, or give one to a crystal that really has none."], "caution": "Some of these results are doubtful; see the notes after them.", "structure": {"cell": {"a": 6.71, "b": 7.478, "c": 9.076, "alpha": 103.71, "beta": 112.01, "gamma": 86.77}, "sites": [["Os", "1a", 0, 0, 0], ["Os", "1b", 0, 0, 0.5], ["Br", "2i", 0.0568, 0.1467, 0.2954], ["Br", "2i", 0.181, 0.7214, 0.0687], ["Br", "2i", 0.2177, 0.2602, 0.7143], ["Br", "2i", 0.2952, 0.5307, 0.6101], ["Br", "2i", 0.3331, 0.8318, 0.5221], ["Cl", "2i", 0.3222, 0.1365, 0.053]], "relaxed_in": "r²SCAN+rVV10", "starting_structure": "a calculated one from the Alexandria database"}, "values": {"sites": {"Os1": {"Vzz_1e21_V_per_m2": 27.0, "asymmetry": 0.41, "Vzz_axis": "towards a neighbouring Br", "isotope": "189Os", "quadrupole_coupling_size_MHz": 562, "highest_NQR_line_MHz": 289}, "Os2": {"Vzz_1e21_V_per_m2": -14.4, "asymmetry": 0.71, "Vzz_axis": "at 51° to its shortest bond (to Br)", "isotope": "189Os", "quadrupole_coupling_size_MHz": 300, "highest_NQR_line_MHz": 162}, "Br1": {"Vzz_1e21_V_per_m2": 42.9, "asymmetry": 0.97, "isotope": "79Br", "quadrupole_coupling_size_MHz": 320, "highest_NQR_line_MHz": 183}, "Br2": {"Vzz_1e21_V_per_m2": 36.4, "asymmetry": 0.5, "isotope": "79Br", "quadrupole_coupling_size_MHz": 272, "highest_NQR_line_MHz": 141}, "Br3": {"Vzz_1e21_V_per_m2": -44.9, "asymmetry": 0.77, "isotope": "79Br", "quadrupole_coupling_size_MHz": 335, "highest_NQR_line_MHz": 183}, "Br4": {"Vzz_1e21_V_per_m2": 104, "asymmetry": 0.03, "isotope": "79Br", "quadrupole_coupling_size_MHz": 773, "highest_NQR_line_MHz": 387}, "Br5": {"Vzz_1e21_V_per_m2": -39.4, "asymmetry": 0.67, "isotope": "79Br", "quadrupole_coupling_size_MHz": 294, "highest_NQR_line_MHz": 158}, "Cl": {"Vzz_1e21_V_per_m2": 15.8, "asymmetry": 0.49, "isotope": "35Cl", "quadrupole_coupling_size_MHz": 31.2, "highest_NQR_line_MHz": 16.2}}}, "ground_state": {"method": "r²SCAN+rVV10", "program": "dft", "energy_above_hull_meV_per_atom": 70, "magnetic_order": "antiferromagnetic"}, "notes_on_the_results": {"notes": ["By Löwdin's projections in the DFT code, Os1's d orbitals hold 6.35 electrons, and dxy + dx²−y² − (dxz + dyz)/2 − dz² is −0.04, with z along the axis of Vzz; Os2's d orbitals hold 6.76 electrons, and dxy + dx²−y² − (dxz + dyz)/2 − dz² is −0.34, with z along the axis of Vzz. These counts move charge from anions to cations, so they compare only between sites with like neighbours, and to about 0.03 electron. A positive imbalance makes Vzz more positive, but uneven p orbitals, which aren't counted, often outweigh it.", "We haven't compared a gradient at Os1 and Os2 with measurement, so the known error doesn't cover it.", "Where the asymmetry is near 1, Vzz's sign and axis say little."]}, "run_times": {"this_property": ["r²SCAN+rVV10 single point with electric field gradients (28 atoms, 140 k-points, spin-polarised): 2.2 min on 16 vCPUs (Intel Xeon).", "r²SCAN+rVV10 single point (28 atoms, 140 k-points, spin-polarised): 8.2 min on 16 vCPUs (Intel Xeon).", "Together these used 2.8 vCPU-hours."]}}